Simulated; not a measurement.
{"title": "F₂ breaking the Ge–Ge back bond of (*Ge)(*GeF)₂GeF, on Ge(110), with one F on each top Ge atom", "sort": "cleavage of a back bond", "process": "chemical etching, by neutral molecules or atoms in a vacuum, with no ions, light or solvent", "equation": "(*Ge)(*GeF)₂GeF + F₂(g) → (*GeF)₂GeF₂ + *GeF", "notation": "A star marks an atom that is bound to the rest of the solid, a dot a dangling bond, and (g) one molecule or atom in the gas.", "surface": "Ge(110), with one F on each top Ge atom. It was made from the H-ended face, with F in place of each H.", "molecules": ["F₂, fluorine"], "series": [{"series": "A molecule breaks one of a surface atom's bonds (the proton's relay: none; the surface: Ge(110), with one F on each top Ge atom; the site: 1; the bond: to *Ge (a back bond); the atom's end groups: F; the atom's bonds to the solid: 3)", "what_changes": "the etchant", "here": "F₂"}, {"series": "A molecule breaks one of a surface atom's bonds (the etchant: F₂; the proton's relay: none; the surface: Ge(110), with one F on each top Ge atom; the site: 1; the atom's end groups: F; the atom's bonds to the solid: 3; the kind of bond: one to the solid)", "what_changes": "the bond", "here": "to *Ge (a back bond)"}, {"series": "A molecule breaks one of a surface atom's bonds (the etchant: F₂; the proton's relay: none; the atom's end groups: F; the atom's bonds to the solid: 3; the kind of bond: one to the solid)", "what_changes": "the surface and its site, and where an atom has unlike bonds the one that breaks", "here": "Ge(110), with one F on each top Ge atom; site 1; (*Ge)(*GeF)₂GeF; bond to *Ge (a back bond)"}, {"series": "A molecule breaks one of a surface atom's bonds (the etchant: F₂; the proton's relay: none; the surface: Ge(110), with one F on each top Ge atom; the site: 1; the atom's end groups at first: F; the kind of bond: one to the solid; the earlier steps' gas: F₂)", "what_changes": "the number of earlier steps on that atom, and where an atom has unlike bonds the one that breaks", "here": "0, (*Ge)(*GeF)₂GeF, bond to *Ge (a back bond)"}], "method": {"slab": "The slab was cut from the bulk crystal, with 5 atomic layers and an H-capped back. The lowest layer and its H are held. For this record DFT relaxed all but the 24 held atoms of the slab's 84 (Ge₆₀H₁₂F₁₂), in a periodic cell of 12.00 by 11.31 Å at 90° (1.36 nm²) that is 25 Å high. The cell's sides and the held atoms' places were set beforehand, with our DFT code, another plane-wave PAW code.", "dft": "Plane-wave PAW DFT in VASP 6.6.1, with a cutoff of 500 eV, a 2×2 mesh of k-points shifted from Γ by 0.5 and 0.5 of a step, Gaussian smearing of 0.01 eV and a dipole correction. Each gas is one molecule in a box, at the same cutoff. The PAW datasets are VASP's F_GW_new, Ge_GW, Ge_d and H_GW, whose projectors are applied in real space on slabs. Of an element's two, the one with the d shell as valence is for its atoms in the bonds that the search named, those that leave, those bound to N, O or F before the step, and a gas's. Structures were converged on r²SCAN+rVV10's own forces, to 0.03 eV/Å unless a doubt says otherwise, by our optimiser, in which a learned potential only chooses the next point. Each energy is then a single point from a fresh start, with its total moment held at a whole number. Where a closed shell on a slab had orbitals that polarise easily, or a narrow gap, a start with opposed moments was tried too, and a triplet if that won, if the gap was narrow or, in r²SCAN+rVV10, if one atom had filled and empty levels close together. A molecule with a small gap was tried at other total moments. Other methods began from r²SCAN+rVV10's moments, and on a slab kept an open shell's total. The lowest state is given, and that search can miss a lower one. The values in HSE06-D3(BJ), rev-vdW-DF2 and RPBE are such single points on r²SCAN+rVV10's structures, and not those methods' own minima or saddles. RPBE has no dispersion term, so can put a state that dispersion binds, as it does a large adsorbed molecule, far too high. Short launches in RPBE start each run, seed its spins, and print the charges of r²SCAN+rVV10's orbitals, which they then hold still. Their energies and forces, of which VASP can warn, aren't used. HSE06's exact exchange is on VASP's coarser grid (PRECFOCK = Fast), which by an estimate puts about 1% of such cases off by 0.02 to 0.05 eV, or over 10% of a small value.", "search": "Paths were searched with the potential PET-MAD (PET-MAD-S 1.6, learned from r²SCAN without spin), with D3(BJ) added. From 1 choice of reacting atoms it relaxed 80 poses with the bonds half made, tried to climb from 16 of them to saddles, and drove the bonds from 26 other starts, and found 0 paths. A path, or another reaction altogether, may exist. Beside those counts, a second search from 36 new starts, with another learned potential, offered DFT no further path. Paths that begin after some other reaction were refused. That was so for 14 of the first search's tries, so another reaction may come first. Products with no other broken bond were also sought from every side of the bond. A further try sought open lines along which to lead the etchant to the bond, but none looked promising in PET-MAD, so DFT followed none.", "zero_point_terms": "They are harmonic, from the vibrations of 10 atoms at and around the reacting bonds, with all the others held. DFT's are from central differences of 0.03 Å, which soften the turning of an X–H, so that a free H₂'s or HF's reads up to about 200i cm⁻¹. "}, "known_errors": ["Where 17 saddles from the same search were set against experiments, mostly for small molecules on silicon and metals, r²SCAN+rVV10's energy from the gas was off by 0.38 eV on average (70% of their mean size), and too low in 16. Against seven measured activation energies of eliminations from silanes, halodisilanes and germanes in the gas, r²SCAN+rVV10 with zero-point terms was off by 0.18 eV on average (8%), and missed our mark on the changes between like reactions (0.28 eV off, or about 100% of their mean size). On those molecules ωB97M-V (7%) and CCSD(T) (5%) met our marks. The highest step of one atom's removal didn't predict the measured activation energies of eight whole etches of Si and SiO₂, and missed our mark. Three of those, all by halogens or their atoms, had a stage for which no path to a stable product was found, and the other five were off by 0.8 eV on average (about 80%). These checks, and any counts of repeated searches, are from calculations in our DFT code, another code. The quickest 26 of 28 steps that were searched afresh in both codes had the same sort of outcome, though in one a search found only a part of the path. Their r²SCAN+rVV10 barriers and other energies differed by a mean 0.018 eV (under 2%), and by at most 0.05 eV but for two reaction energies (0.13 and 0.28 eV), whose searches probably found different products. The other 2 weren't compared.", "In a random 44 steps with a whole barrier, a harder search from another seed moved that by a mean 0.04 eV (3%), and lowered no highest saddle by over 0.05 eV, but in two it found only a barrier 0.3 or 0.5 eV (5 or 48%) higher. Of eight with a partial or stray path, it lowered one by 1.05 eV (75% of those barriers' mean). Of 11 with no barrier, it gave a saddle in one. ", "Energies are electronic ones, extrapolated to no smearing, with no zero-point, thermal or entropy terms and no spin–orbit coupling. They hold for this slab and coverage, and the slab's size wasn't varied for this case."], "doubts": ["In this step both of the molecule's halves form new bonds. A step in which one atom is taken and the rest escapes as a radical wasn't searched, and may be easier."], "reacting_bonds": {"mechanism_searched": "The reacting Ge atom gains F, and the Ge atom from which it parts gains F.", "where_the_product's_search_began": "directly", "bonds_to_form": ["Ge49–F85", "Ge45–F86"], "bonds_to_break": ["F85–F86", "Ge49–Ge45"]}, "outcome": "No path for this step was found, so the barrier is unknown. The search ended thus: “The search with the potential found no path.” The product is the lowest that a separate search with the potential found, relaxed by DFT.", "values": [{"quantity": "barrier", "definition": "No path was found.", "eV": null}, {"quantity": "reaction energy", "definition": "The energy of the surface after the step less that of the reactants apart. It's negative where the step releases energy. In the surface after the step F86 lies 2.3 Å under Ge49, where it may not get directly from the gas.", "eV": {"r²SCAN+rVV10": -6.22, "HSE06-D3(BJ)": -5.81, "rev-vdW-DF2": -5.95, "RPBE": -5.49}, "agreement": "The slab's 3 methods with dispersion agree on the sign, and span 0.41 eV, or 7% of r²SCAN+rVV10's value. RPBE, without dispersion, has the same sign as r²SCAN+rVV10.", "zero_point_term_to_add_eV": {"r²SCAN+rVV10": 0.04}}], "states": {"about": "All of these are r²SCAN+rVV10's, unless a key names another method. An atom's number is its place in the cell, and a bonded neighbour is any atom within about 1.3 times the sum of the covalent radii, which at a saddle can be a mere contact. Energies count from the surface before the step, with any arriving gas far away. A slab's gap and edges are those of the whole thin slab at its k-points, surface states and underside included, so they aren't the material's own. Those points omit Γ, so they can overstate even the slab's gap, and serve only to compare states. Where a molecule has no bound empty level, its LUMO is a state of its box. The dipole is the whole cell's, and is positive where its positive end is on top. Bader's charges are left out where their basins were doubtful, and on a slab with covalent bonds between like atoms, where their signs can mislead. Hirshfeld's are on another scale, and are usually several times smaller. ", "in_order": [{"state": "the surface before the step", "is": "a minimum", "lengths_Å": {"Ge49–Ge45": 2.45}, "bonded_neighbours_Å": {"Ge45": "Ge28 2.45, Ge37 2.45, Ge39 2.45, Ge49 2.45", "Ge49": "F73 1.74, Ge55 2.43, Ge57 2.43, Ge45 2.45"}, "hirshfeld_charges_e": {"Ge45": 0.0, "Ge49": 0.21}, "gap_eV": {"r²SCAN+rVV10": 2.06, "HSE06-D3(BJ)": 2.43}, "band_edges_from_the_vacuum_eV": {"r²SCAN+rVV10": {"highest_filled": -7.59, "lowest_empty": -5.52}, "HSE06-D3(BJ)": {"highest_filled": -7.88, "lowest_empty": -5.45}}, "dipole_e_Å": -1.97}, {"state": "the arriving gas", "is": "a molecule of F₂", "lengths_Å": {"F85–F86": 1.4}, "bonded_neighbours_Å": {"F85": "F86 1.40", "F86": "F85 1.40"}, "hirshfeld_charges_e": {"F85": 0.0, "F86": 0.0}, "homo_lumo_gap_eV": {"r²SCAN+rVV10": 4.66, "HSE06-D3(BJ)": 7.13}}, {"state": "the surface after the step", "is": "a minimum", "energy_eV": -6.22, "lengths_Å": {"Ge49–F85": 1.73, "Ge45–F86": 1.81, "F85–F86": 2.76, "Ge49–Ge45": 4.46}, "bonded_neighbours_Å": {"Ge45": "F86 1.81, Ge28 2.43, Ge39 2.45, Ge37 2.45", "Ge49": "F73 1.72, F85 1.73, Ge57 2.46, Ge55 2.46", "F85": "Ge49 1.73", "F86": "Ge45 1.81"}, "hirshfeld_charges_e": {"Ge45": 0.17, "Ge49": 0.41, "F85": -0.21, "F86": -0.2}, "gap_eV": {"r²SCAN+rVV10": 2.0, "HSE06-D3(BJ)": 2.37}, "band_edges_from_the_vacuum_eV": {"r²SCAN+rVV10": {"highest_filled": -7.65, "lowest_empty": -5.64}, "HSE06-D3(BJ)": {"highest_filled": -7.92, "lowest_empty": -5.54}}, "dipole_e_Å": -2.02}]}, "structures": {"about": "Positions in Å of the reacting groups and the atoms that hold them, with the vacuum along +z. The minima and saddles are r²SCAN+rVV10's. The slab is periodic in its plane, so two bonded atoms may be printed a cell apart.", "the surface before the step": "Ge28 6.00 1.41 11.24; Ge37 4.01 -1.42 13.25; Ge39 8.01 -1.41 13.24; Ge45 6.01 0.00 13.24; Ge49 6.02 1.43 15.23; Ge55 4.02 2.81 15.24; Ge57 8.02 2.81 15.24; F73 6.03 0.35 16.59", "the surface after the step": "Ge28 6.00 1.41 11.16; Ge37 3.98 -1.46 13.28; Ge39 8.02 -1.46 13.28; Ge45 6.00 -0.10 13.06; Ge49 6.00 2.56 16.64; Ge55 3.94 3.04 15.40; Ge57 8.07 3.04 15.40; F73 6.01 3.36 18.17; F85 6.00 0.89 17.08; F86 6.01 1.18 14.34"}, "run_times": ["search for the step's paths with the learned potential PET-MAD and D3(BJ), 2 runs (86 atoms): 810 to 4,076 s each on 16 vCPUs (AMD EPYC).", "starts for a second search with the learned potential PET-MAD and D3(BJ), 2 runs (86 atoms): 172 to 272 s each on 8 vCPUs (AMD EPYC).", "searches for saddles and their ends with a learned potential, and not DFT, 2 runs (86 atoms): 140 to 183 s each on one shared H100.", "search for the lowest product with the learned potential PET-MAD and D3(BJ) (86 atoms): 188 s on 16 vCPUs (AMD EPYC).", "single points of a molecule or a capped cluster in HSE06-D3(BJ), ωB97M-V, r²SCAN+rVV10, in a triple-zeta basis, in PySCF, 5 runs (20 to 22 atoms): 179 to 298 s each on 16 vCPUs (AMD EPYC, Intel Xeon).", "single points of a molecule or a capped cluster in HSE06-D3(BJ), ωB97M-V, r²SCAN+rVV10, in a triple-zeta basis, in PySCF (2 atoms): 13 s on 8 vCPUs (AMD EPYC).", "search for open lines to the bond with the learned potential PET-MAD and D3(BJ) (86 atoms): 468 s on 16 vCPUs (Intel Xeon).", "search for an intact product with the learned potential PET-MAD and D3(BJ) (86 atoms): 200 s on 16 vCPUs (Intel Xeon)."]}